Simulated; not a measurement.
{"pair": "Ru–Hg", "atomic_numbers": [44, 80], "series": ["Short-range repulsion between Ru and another atom", "Short-range repulsion between Hg and another atom"], "about": "The energy of two neutral atoms as they're pushed together, over that of the separate atoms in the same method. It sets how an ion scatters and slows in plasma etching, sputtering and implantation. Each value is that of the lowest electronic state found with the nuclei at rest. A real collision can be too fast to stay in that state, and can eject electrons, and in a solid the neighbours change the last few eV.", "method": "All-electron calculations in PySCF, spin-unrestricted, with scalar relativity (spin-free X2C), Gaussian nuclei, density fitting and no spin–orbit coupling. The basis is Dyall's uncontracted all-electron triple-zeta one, to which we added even-tempered diffuse functions, and d and f functions in its gaps. It has no counterpoise correction. Of the functionals, r²SCAN is the main one, and only ωB97M-V has a term for dispersion.", "search": "At each distance r²SCAN searched the spins and the numbers of filled σ, π, δ and φ orbitals, in the like double-zeta basis, with real orbitals and the symmetry C2v. It moved one electron at a time, tried the neighbouring distances' configurations and orbitals, and tried opposite spins on the two atoms. The other methods ranked up to twelve of its configurations within 2 eV of its lowest, in that basis. Its own lowest few and each of theirs were then run in the triple-zeta basis, where each method gives its lowest. They all start from r²SCAN's orbitals, so they can miss a state that it puts higher or lacks, as where Hartree–Fock would part the two spins further, or slide into another of the same symmetry. No solution's stability was tested, so one may be a saddle point, and too high. For each free atom, up to eight within 2 eV were run in every method. A d-block atom was also run from every high-spin filling of its s and d orbitals, and of their hybrids. Under about 100 eV, Hartree–Fock then made a like search of its own for the pair, and gives the lower of its two results. MP2 and CCSD(T) weren't run on that search's states.", "correlated_methods": "CCSD(T) is unrestricted MP2 in the triple-zeta basis, plus the difference between CCSD(T) and MP2 in the double-zeta one, without its highest empty orbitals. For the pair it's the lowest over the configurations that are lowest in r²SCAN, ωB97M-V or MP2. A run with an amplitude over 0.6 has broken down, and isn't counted, for the pair or for an atom. CCSD(T) also needs the same Hartree–Fock determinant in both bases. So under 100 eV it isn't given where a jump in the difference between their MP2 correlation energies suggests otherwise, as at about 0.2% of points. MP2 and CCSD(T) correlate the outer 20 of the 124 electrons, and are given only at distances where a gap still lies between those and the rest. In MP2 tests of four heavy pairs that freeze shallow shells, that raised the repulsion by up to 4% at 20 to 110 eV, and by up to 16% at a few eV.", "formulas": "ZBL, Kr–C and Molière aren't calculations of this pair. They're the general screened Coulomb formulas that simulators of sputtering and implantation use, with the last two on Firsov's screening length, as in SDTrimSP's manual (Mutzke et al., report IPP 2019-02).", "numerical_checks": "A sample of 89 pairs was searched again, about twice as widely. Atoms with open d shells are the hardest to search, and there is one such atom in 39 of those pairs, and two in 14. Of the sample's 1845 distances, the second search was over 0.05 eV lower at 5 (at worst by 0.08 eV, for Mg–La at 2.2 Å, or 4% of its energy of 2.11 eV), and the first at 4 (at worst by 0.12 eV, for Br–Zr at 2 Å, or 7.1% of its energy of -1.67 eV). At 24 test geometries of 12 pairs, a much finer grid, exact integrals on the same density, and dropping fewer nearly dependent functions each moved r²SCAN's repulsion by at most 0.004 eV, and at most 0.7%.", "lab_check": "This sort of pair hasn't been checked against measurements, which we have only for pairs of noble gases. Pairs of noble gases missed our check against 26 curves of 14 pairs, which were fitted to the scattering of fast beams between 1954 and 1974, and mostly come from one review (Leonas, Sov. Phys. Usp. 15, 266 (1973)). At the middles of those curves, from 0.4 to 78 eV, r²SCAN's closest approach is off by a mean 5.4% (the mark was 5%, the signed mean is +3.7% and the worst 13%), CCSD(T)'s by 5.4% and the ZBL formula's by 9.7%. In its changes between pairs, of a mean 0.61 Å, r²SCAN is off by 21% (the mark was a third), with the right sign in 219 of the 222 over 0.1 Å.", "free_atoms_in_r²SCAN": {"Ru": {"spin": 4, "highest_filled_level_eV": -4.29}, "Hg": {"spin": 0, "highest_filled_level_eV": -7.01}}, "energies_eV": [{"distance_Å": 0.4, "r²SCAN": 7947.9, "LDA": 7925.3, "PBE0": 7942.5, "ωB97M-V": 7947.1, "Hartree–Fock": 7960.0, "MP2": 7956.8, "CCSD(T)": 7957.3, "ZBL": 8606.6, "Kr–C": 7528.7, "Molière": 9092.7}, {"distance_Å": 0.45, "r²SCAN": 5532.3, "LDA": 5515.0, "PBE0": 5528.1, "ωB97M-V": 5531.5, "Hartree–Fock": 5540.2, "ZBL": 6068.9, "Kr–C": 5243.6, "Molière": 6580.9}, {"distance_Å": 0.5, "r²SCAN": 3956.0, "LDA": 3941.4, "PBE0": 3952.6, "ωB97M-V": 3955.0, "Hartree–Fock": 3962.2, "ZBL": 4377.8, "Kr–C": 3735.0, "Molière": 4835.1}, {"distance_Å": 0.6, "r²SCAN": 2175.9, "LDA": 2165.0, "PBE0": 2173.8, "ωB97M-V": 2175.5, "Hartree–Fock": 2182.4, "ZBL": 2401.3, "Kr–C": 1998.3, "Molière": 2695.1}, {"distance_Å": 0.7, "r²SCAN": 1259.6, "LDA": 1250.8, "PBE0": 1258.0, "ωB97M-V": 1259.4, "Hartree–Fock": 1265.6, "ZBL": 1388.6, "Kr–C": 1127.4, "Molière": 1548.2}, {"distance_Å": 0.8, "r²SCAN": 740.8, "LDA": 734.1, "PBE0": 739.6, "ωB97M-V": 740.6, "Hartree–Fock": 745.0, "ZBL": 835.4, "Kr–C": 660.5, "Molière": 908.4}, {"distance_Å": 0.9, "r²SCAN": 446.4, "LDA": 441.5, "PBE0": 445.6, "ωB97M-V": 446.3, "Hartree–Fock": 449.6, "ZBL": 518.7, "Kr–C": 397.6, "Molière": 541.5}, {"distance_Å": 1.0, "r²SCAN": 277.4, "LDA": 273.5, "PBE0": 276.9, "ωB97M-V": 277.3, "Hartree–Fock": 280.3, "MP2": 278.8, "CCSD(T)": 279.2, "ZBL": 330.7, "Kr–C": 244.1, "Molière": 326.9}, {"distance_Å": 1.1, "r²SCAN": 177.5, "LDA": 174.0, "PBE0": 177.1, "ωB97M-V": 177.4, "Hartree–Fock": 180.5, "MP2": 178.5, "CCSD(T)": 179.0, "ZBL": 215.9, "Kr–C": 152.1, "Molière": 199.3}, {"distance_Å": 1.2, "r²SCAN": 116.0, "LDA": 112.7, "PBE0": 115.8, "ωB97M-V": 115.9, "Hartree–Fock": 119.4, "MP2": 116.8, "CCSD(T)": 117.4, "ZBL": 143.9, "Kr–C": 95.8, "Molière": 122.5}, {"distance_Å": 1.3, "r²SCAN": 76.4, "LDA": 73.37, "PBE0": 76.45, "ωB97M-V": 76.59, "Hartree–Fock": 80.61, "MP2": 76.82, "CCSD(T)": 77.82, "ZBL": 97.78, "Kr–C": 60.89, "Molière": 75.87}, {"distance_Å": 1.4, "r²SCAN": 50.61, "LDA": 47.8, "PBE0": 50.81, "ωB97M-V": 50.93, "Hartree–Fock": 55.24, "MP2": 50.31, "CCSD(T)": 51.77, "ZBL": 67.6, "Kr–C": 38.98, "Molière": 47.25}, {"distance_Å": 1.5, "r²SCAN": 33.7, "LDA": 31.04, "PBE0": 33.92, "ωB97M-V": 33.82, "Hartree–Fock": 38.52, "MP2": 33.05, "CCSD(T)": 34.47, "ZBL": 47.46, "Kr–C": 25.1, "Molière": 29.58}, {"distance_Å": 1.6, "r²SCAN": 22.5, "LDA": 19.97, "PBE0": 22.68, "ωB97M-V": 22.52, "Hartree–Fock": 27.11, "MP2": 21.82, "CCSD(T)": 23.04, "ZBL": 33.8, "Kr–C": 16.24, "Molière": 18.6}, {"distance_Å": 1.8, "r²SCAN": 9.272, "LDA": 7.655, "PBE0": 9.652, "ωB97M-V": 9.655, "Hartree–Fock": 12.68, "MP2": 9.151, "CCSD(T)": 9.936, "ZBL": 17.76, "Kr–C": 6.88, "Molière": 7.438}, {"distance_Å": 2.0, "r²SCAN": 3.468, "LDA": 2.148, "PBE0": 3.762, "ωB97M-V": 3.638, "Hartree–Fock": 5.846, "MP2": 3.301, "CCSD(T)": 3.907, "ZBL": 9.7, "Kr–C": 2.953, "Molière": 3.012}, {"distance_Å": 2.2, "r²SCAN": 1.063, "LDA": 0.008, "PBE0": 1.332, "ωB97M-V": 1.112, "Hartree–Fock": 2.628, "MP2": 0.945, "CCSD(T)": 1.413, "ZBL": 5.453, "Kr–C": 1.28, "Molière": 1.232}, {"distance_Å": 2.4, "r²SCAN": -0.034, "LDA": -0.63, "PBE0": 0.198, "ωB97M-V": 0.187, "Hartree–Fock": 1.148, "MP2": 0.166, "CCSD(T)": 0.256, "ZBL": 3.132, "Kr–C": 0.56, "Molière": 0.508}, {"distance_Å": 2.6, "r²SCAN": -0.388, "LDA": -0.833, "PBE0": -0.202, "ωB97M-V": -0.212, "Hartree–Fock": 0.491, "MP2": -0.217, "CCSD(T)": -0.131, "ZBL": 1.828, "Kr–C": 0.246, "Molière": 0.211}], "closest_approach": {"about": "The turning point of a head-on collision with that energy in the centre-of-mass frame, by interpolating each method's energies.", "values": [{"energy_eV": 1, "distance_Å": {"r²SCAN": 2.208, "LDA": 2.08, "PBE0": 2.243, "ωB97M-V": 2.216, "Hartree–Fock": 2.433, "MP2": 2.191, "CCSD(T)": 2.252, "ZBL": 2.829, "Kr–C": 2.26, "Molière": 2.247}, "formulas'_errors_in_%_of_r²SCAN's_distance": {"ZBL": 28.1, "Kr–C": 2.3, "Molière": 1.8}, "of_the_methods_but_Hartree–Fock": {"spread_in_%_of_r²SCAN's_distance": 7.8, "against_ZBL": "all stop the atoms closer together"}}, {"energy_eV": 3, "distance_Å": {"r²SCAN": 2.028, "LDA": 1.954, "PBE0": 2.047, "ωB97M-V": 2.036, "Hartree–Fock": 2.167, "MP2": 2.017, "CCSD(T)": 2.056, "ZBL": 2.416, "Kr–C": 1.996, "Molière": 2.001}, "formulas'_errors_in_%_of_r²SCAN's_distance": {"ZBL": 19.1, "Kr–C": -1.6, "Molière": -1.3}, "of_the_methods_but_Hartree–Fock": {"spread_in_%_of_r²SCAN's_distance": 5.0, "against_ZBL": "all stop the atoms closer together"}}, {"energy_eV": 10, "distance_Å": {"r²SCAN": 1.783, "LDA": 1.747, "PBE0": 1.792, "ωB97M-V": 1.792, "Hartree–Fock": 1.862, "MP2": 1.781, "CCSD(T)": 1.799, "ZBL": 1.99, "Kr–C": 1.712, "Molière": 1.735}, "formulas'_errors_in_%_of_r²SCAN's_distance": {"ZBL": 11.6, "Kr–C": -4.0, "Molière": -2.7}, "of_the_methods_but_Hartree–Fock": {"spread_in_%_of_r²SCAN's_distance": 2.9, "against_ZBL": "all stop the atoms closer together"}}, {"energy_eV": 30, "distance_Å": {"r²SCAN": 1.529, "LDA": 1.508, "PBE0": 1.531, "ωB97M-V": 1.53, "Hartree–Fock": 1.572, "MP2": 1.523, "CCSD(T)": 1.535, "ZBL": 1.636, "Kr–C": 1.459, "Molière": 1.497}, "formulas'_errors_in_%_of_r²SCAN's_distance": {"ZBL": 7.0, "Kr–C": -4.6, "Molière": -2.1}, "of_the_methods_but_Hartree–Fock": {"spread_in_%_of_r²SCAN's_distance": 1.8, "against_ZBL": "all stop the atoms closer together"}}, {"energy_eV": 100, "distance_Å": {"r²SCAN": 1.235, "LDA": 1.228, "PBE0": 1.235, "ωB97M-V": 1.235, "Hartree–Fock": 1.245, "MP2": 1.237, "CCSD(T)": 1.239, "ZBL": 1.294, "Kr–C": 1.191, "Molière": 1.242}, "formulas'_errors_in_%_of_r²SCAN's_distance": {"ZBL": 4.8, "Kr–C": -3.6, "Molière": 0.6}, "of_the_methods_but_Hartree–Fock": {"spread_in_%_of_r²SCAN's_distance": 0.9, "against_ZBL": "all stop the atoms closer together"}}, {"energy_eV": 300, "distance_Å": {"r²SCAN": 0.983, "LDA": 0.98, "PBE0": 0.983, "ωB97M-V": 0.983, "Hartree–Fock": 0.985, "ZBL": 1.022, "Kr–C": 0.957, "Molière": 1.017}, "formulas'_errors_in_%_of_r²SCAN's_distance": {"ZBL": 4.0, "Kr–C": -2.6, "Molière": 3.5}, "of_the_methods_but_Hartree–Fock": {"spread_in_%_of_r²SCAN's_distance": 0.3, "against_ZBL": "all stop the atoms closer together"}}, {"energy_eV": 1000, "distance_Å": {"r²SCAN": 0.743, "LDA": 0.742, "PBE0": 0.743, "ωB97M-V": 0.743, "Hartree–Fock": 0.744, "ZBL": 0.764, "Kr–C": 0.722, "Molière": 0.782}, "formulas'_errors_in_%_of_r²SCAN's_distance": {"ZBL": 2.8, "Kr–C": -2.8, "Molière": 5.2}, "of_the_methods_but_Hartree–Fock": {"spread_in_%_of_r²SCAN's_distance": 0.2, "against_ZBL": "all stop the atoms closer together"}}, {"energy_eV": 3000, "distance_Å": {"r²SCAN": 0.545, "LDA": 0.544, "PBE0": 0.545, "ωB97M-V": 0.545, "Hartree–Fock": 0.545, "ZBL": 0.562, "Kr–C": 0.534, "Molière": 0.581}, "formulas'_errors_in_%_of_r²SCAN's_distance": {"ZBL": 3.1, "Kr–C": -2.0, "Molière": 6.7}, "of_the_methods_but_Hartree–Fock": {"spread_in_%_of_r²SCAN's_distance": 0.1, "against_ZBL": "all stop the atoms closer together"}}]}, "momentum_transfer_cross_section": {"about": "The classical scattering integral of 1 − cos θ over the impact area, at that energy in the centre-of-mass frame, by our own quadrature. A calculated curve counts only where it's positive, so the pair's attraction is left out. The nuclear stopping is the energy that the moving atom loses to one at rest, integrated over the impact area, and so is that area times half its loss in a head-on collision. It's for the elements' mean masses, and leaves out electronic stopping.", "values": [{"energy_eV": 100, "area_Å²": {"r²SCAN": 5.49, "LDA": 5.41, "PBE0": 5.48, "ωB97M-V": 5.49, "Hartree–Fock": 5.62, "MP2": 5.48, "CCSD(T)": 5.52, "ZBL": 6.04, "Kr–C": 5.03, "Molière": 5.41}, "formulas'_errors_in_%_of_r²SCAN's_area": {"ZBL": 10.1, "Kr–C": -8.4, "Molière": -1.5}, "nuclear_stopping": {"Ru on Hg": {"energy_in_the_laboratory_eV": 150, "eV_Å²": {"r²SCAN": 368.0, "ZBL": 405.0}}, "Hg on Ru": {"energy_in_the_laboratory_eV": 298, "eV_Å²": {"r²SCAN": 730.0, "ZBL": 803.0}}}}, {"energy_eV": 300, "area_Å²": {"r²SCAN": 3.55, "LDA": 3.52, "PBE0": 3.54, "ωB97M-V": 3.54, "Hartree–Fock": 3.56, "ZBL": 3.83, "Kr–C": 3.33, "Molière": 3.71}, "formulas'_errors_in_%_of_r²SCAN's_area": {"ZBL": 8.1, "Kr–C": -6.0, "Molière": 4.6}, "nuclear_stopping": {"Ru on Hg": {"energy_in_the_laboratory_eV": 451, "eV_Å²": {"r²SCAN": 713.0, "ZBL": 771.0}}, "Hg on Ru": {"energy_in_the_laboratory_eV": 895, "eV_Å²": {"r²SCAN": 1410.0, "ZBL": 1530.0}}}}, {"energy_eV": 1000, "area_Å²": {"r²SCAN": 2.07, "LDA": 2.06, "PBE0": 2.07, "ωB97M-V": 2.07, "Hartree–Fock": 2.07, "ZBL": 2.2, "Kr–C": 1.96, "Molière": 2.27}, "formulas'_errors_in_%_of_r²SCAN's_area": {"ZBL": 6.4, "Kr–C": -5.2, "Molière": 9.8}, "nuclear_stopping": {"Ru on Hg": {"energy_in_the_laboratory_eV": 1504, "eV_Å²": {"r²SCAN": 1390.0, "ZBL": 1470.0}}, "Hg on Ru": {"energy_in_the_laboratory_eV": 2985, "eV_Å²": {"r²SCAN": 2750.0, "ZBL": 2930.0}}}}, {"energy_eV": 3000, "area_Å²": {"r²SCAN": 1.17, "LDA": 1.16, "PBE0": 1.17, "ωB97M-V": 1.17, "Hartree–Fock": 1.17, "ZBL": 1.23, "Kr–C": 1.11, "Molière": 1.32}, "formulas'_errors_in_%_of_r²SCAN's_area": {"ZBL": 5.6, "Kr–C": -4.9, "Molière": 12.8}, "nuclear_stopping": {"Ru on Hg": {"energy_in_the_laboratory_eV": 4512, "eV_Å²": {"r²SCAN": 2350.0, "ZBL": 2480.0}}, "Hg on Ru": {"energy_in_the_laboratory_eV": 8954, "eV_Å²": {"r²SCAN": 4660.0, "ZBL": 4920.0}}}}]}, "electronic_states": {"about": "In r²SCAN. The screening is the energy as a share of the bare nuclei's repulsion. The spin is the excess of electrons with one spin over those with the other, or 2S. Where S² is well over S(S + 1), the determinant mixes several spin states, and its spin needn't be the true ground state's. Other methods' spins are given where their lowest configuration's differs. A dipole is positive if the second atom's end is. The next configuration's energy is over the lowest's, and is given only where one that was run lies within 1 eV. It has to differ in its numbers of σ, π, δ or φ electrons, or of doubly filled orbitals.", "values": [{"distance_Å": 0.4, "screening": 0.0627, "electrons": "43 σ, 50 π, 24 δ, 7 φ", "spin": 4, "S²": 6.01, "highest_filled_level_eV": -4.01, "dipole_D": 0.27, "spin_in_other_methods": {"LDA": 2}, "next_configuration_eV": 0.28, "starts_tried": 22}, {"distance_Å": 0.45, "screening": 0.0491, "electrons": "43 σ, 51 π, 24 δ, 6 φ", "spin": 4, "S²": 6.02, "highest_filled_level_eV": -3.52, "dipole_D": -2.03, "next_configuration_eV": 0.37, "starts_tried": 26}, {"distance_Å": 0.5, "screening": 0.039, "electrons": "44 σ, 52 π, 24 δ, 4 φ", "spin": 0, "S²": 0.0, "highest_filled_level_eV": -4.72, "dipole_D": -5.12, "starts_tried": 17}, {"distance_Å": 0.6, "screening": 0.0258, "electrons": "44 σ, 52 π, 24 δ, 4 φ", "spin": 0, "S²": 0.0, "highest_filled_level_eV": -5.44, "dipole_D": -5.49, "next_configuration_eV": 0.85, "starts_tried": 10}, {"distance_Å": 0.7, "screening": 0.0174, "electrons": "44 σ, 52 π, 24 δ, 4 φ", "spin": 0, "S²": 0.0, "highest_filled_level_eV": -5.17, "dipole_D": -4.44, "spin_in_other_methods": {"Hartree–Fock": 2}, "next_configuration_eV": 0.43, "starts_tried": 12}, {"distance_Å": 0.8, "screening": 0.0117, "electrons": "44 σ, 52 π, 24 δ, 4 φ", "spin": 0, "S²": 0.0, "highest_filled_level_eV": -4.85, "dipole_D": -4.25, "spin_in_other_methods": {"Hartree–Fock": 2}, "next_configuration_eV": 0.03, "starts_tried": 15}, {"distance_Å": 0.9, "screening": 0.00793, "electrons": "45 σ, 51 π, 24 δ, 4 φ", "spin": 2, "S²": 2.01, "highest_filled_level_eV": -5.02, "dipole_D": -0.98, "next_configuration_eV": 0.33, "starts_tried": 15}, {"distance_Å": 1.0, "screening": 0.00547, "electrons": "45 σ, 51 π, 24 δ, 4 φ", "spin": 2, "S²": 2.02, "highest_filled_level_eV": -4.84, "dipole_D": -1.19, "next_configuration_eV": 0.71, "starts_tried": 18}, {"distance_Å": 1.1, "screening": 0.00385, "electrons": "45 σ, 51 π, 24 δ, 4 φ", "spin": 2, "S²": 2.06, "highest_filled_level_eV": -4.64, "dipole_D": -1.87, "next_configuration_eV": 0.45, "starts_tried": 19}, {"distance_Å": 1.2, "screening": 0.00275, "electrons": "45 σ, 51 π, 24 δ, 4 φ", "spin": 2, "S²": 2.19, "highest_filled_level_eV": -4.5, "dipole_D": -2.11, "spin_in_other_methods": {"Hartree–Fock": 4}, "next_configuration_eV": 0.14, "starts_tried": 18}, {"distance_Å": 1.3, "screening": 0.00196, "electrons": "45 σ, 51 π, 24 δ, 4 φ", "spin": 2, "S²": 2.24, "highest_filled_level_eV": -4.31, "dipole_D": -1.29, "spin_in_other_methods": {"Hartree–Fock": 4, "MP2": 0}, "next_configuration_eV": 0.41, "starts_tried": 19}, {"distance_Å": 1.4, "screening": 0.0014, "electrons": "45 σ, 51 π, 24 δ, 4 φ", "spin": 2, "S²": 2.1, "highest_filled_level_eV": -4.19, "dipole_D": -0.7, "spin_in_other_methods": {"ωB97M-V": 0, "MP2": 0, "CCSD(T)": 0}, "next_configuration_eV": 0.33, "starts_tried": 19}, {"distance_Å": 1.5, "screening": 0.000997, "electrons": "45 σ, 51 π, 24 δ, 4 φ", "spin": 2, "S²": 2.05, "highest_filled_level_eV": -4.18, "dipole_D": -0.37, "spin_in_other_methods": {"LDA": 0, "PBE0": 0, "ωB97M-V": 0, "MP2": 0, "CCSD(T)": 0}, "next_configuration_eV": 0.1, "starts_tried": 19}, {"distance_Å": 1.6, "screening": 0.00071, "electrons": "45 σ, 51 π, 24 δ, 4 φ", "spin": 2, "S²": 2.05, "highest_filled_level_eV": -4.17, "dipole_D": -0.31, "spin_in_other_methods": {"LDA": 0, "PBE0": 0, "ωB97M-V": 0, "Hartree–Fock": 4, "MP2": 0, "CCSD(T)": 0}, "next_configuration_eV": 0.03, "starts_tried": 23}, {"distance_Å": 1.8, "screening": 0.000329, "electrons": "45 σ, 52 π, 23 δ, 4 φ", "spin": 2, "S²": 2.03, "highest_filled_level_eV": -4.02, "dipole_D": -1.23, "spin_in_other_methods": {"Hartree–Fock": 4}, "next_configuration_eV": 0.48, "starts_tried": 16}, {"distance_Å": 2.0, "screening": 0.000137, "electrons": "45 σ, 52 π, 23 δ, 4 φ", "spin": 2, "S²": 2.02, "highest_filled_level_eV": -3.61, "dipole_D": -1.05, "spin_in_other_methods": {"Hartree–Fock": 4}, "next_configuration_eV": 0.34, "starts_tried": 22}, {"distance_Å": 2.2, "screening": 4.61e-05, "electrons": "46 σ, 52 π, 22 δ, 4 φ", "spin": 4, "S²": 6.03, "highest_filled_level_eV": -4.23, "dipole_D": -0.11, "spin_in_other_methods": {"LDA": 2, "PBE0": 2, "ωB97M-V": 2, "MP2": 2, "CCSD(T)": 2}, "next_configuration_eV": 0.04, "starts_tried": 22}, {"distance_Å": 2.4, "screening": -1.59e-06, "electrons": "46 σ, 52 π, 22 δ, 4 φ", "spin": 4, "S²": 6.03, "highest_filled_level_eV": -4.36, "dipole_D": -0.02, "spin_in_other_methods": {"LDA": 2, "ωB97M-V": 2}, "next_configuration_eV": 0.03, "starts_tried": 22}, {"distance_Å": 2.6, "screening": -1.99e-05, "electrons": "46 σ, 51 π, 23 δ, 4 φ", "spin": 4, "S²": 6.02, "highest_filled_level_eV": -4.49, "dipole_D": 0.35, "next_configuration_eV": 0.02, "starts_tried": 24}]}, "convergence_with_the_basis": [{"distance_Å": 0.5, "r²SCAN_eV": {"double_zeta": 3990.9, "triple_zeta": 3956.0, "quadruple_zeta": 3947.6}, "triple_over_quadruple_in_%": 0.2}, {"distance_Å": 1.0, "r²SCAN_eV": {"double_zeta": 282.9, "triple_zeta": 277.4, "quadruple_zeta": 275.3}, "triple_over_quadruple_in_%": 0.8}, {"distance_Å": 1.5, "r²SCAN_eV": {"double_zeta": 34.63, "triple_zeta": 33.7, "quadruple_zeta": 33.56}, "triple_over_quadruple_in_%": 0.4}, {"distance_Å": 2.0, "r²SCAN_eV": {"double_zeta": 3.568, "triple_zeta": 3.468, "quadruple_zeta": 3.455}, "triple_over_quadruple_in_%": 0.4}], "against_VASP": {"about": "How close VASP's PAW files can come. These are other runs than those above: r²SCAN without spin and with Fermi smearing of 0.3 eV, for the pair and its atoms, so that both codes treat spin and occupations alike. The values are free energies. VASP had its PBE-made files, a cubic box of 11 Å and the stated cutoff. Its error is against PySCF with all electrons, and includes those of its frozen cores, its overlapping spheres, its cutoff and its box, and that of PySCF's basis. The box's reached 3.5% in tests with Cs, at 3 eV. VASP's error is given as a percentage only where the all-electron repulsion is over 3 eV. A null is a run that didn't converge or finish, as VASP's may not where its spheres overlap far.", "values": [{"distance_Å": 1.1, "all_electrons_eV": 175.9, "VASP_eV": {"Ru and Hg at 400 eV": 93.21, "Ru_pv and Hg at 400 eV": 159.3, "Ru_sv_GW and Hg_sv_GW at 900 eV": 199.7}, "error_in_%": {"Ru and Hg at 400 eV": -47.0, "Ru_pv and Hg at 400 eV": -9.4, "Ru_sv_GW and Hg_sv_GW at 900 eV": 13.5}}, {"distance_Å": 1.2, "all_electrons_eV": 114.3, "VASP_eV": {"Ru and Hg at 400 eV": 63.66, "Ru_pv and Hg at 400 eV": 105.5, "Ru_sv_GW and Hg_sv_GW at 900 eV": 126.5}, "error_in_%": {"Ru and Hg at 400 eV": -44.3, "Ru_pv and Hg at 400 eV": -7.7, "Ru_sv_GW and Hg_sv_GW at 900 eV": 10.8}}, {"distance_Å": 1.3, "all_electrons_eV": 74.69, "VASP_eV": {"Ru and Hg at 400 eV": 44.48, "Ru_pv and Hg at 400 eV": 70.33, "Ru_sv_GW and Hg_sv_GW at 900 eV": 80.68}, "error_in_%": {"Ru and Hg at 400 eV": -40.4, "Ru_pv and Hg at 400 eV": -5.8, "Ru_sv_GW and Hg_sv_GW at 900 eV": 8.0}}, {"distance_Å": 1.4, "all_electrons_eV": 48.85, "VASP_eV": {"Ru and Hg at 400 eV": 31.71, "Ru_pv and Hg at 400 eV": 47.07, "Ru_sv_GW and Hg_sv_GW at 900 eV": 51.45}, "error_in_%": {"Ru and Hg at 400 eV": -35.1, "Ru_pv and Hg at 400 eV": -3.6, "Ru_sv_GW and Hg_sv_GW at 900 eV": 5.3}}, {"distance_Å": 1.5, "all_electrons_eV": 31.87, "VASP_eV": {"Ru and Hg at 400 eV": 22.79, "Ru_pv and Hg at 400 eV": 31.51, "Ru_sv_GW and Hg_sv_GW at 900 eV": 32.83}, "error_in_%": {"Ru and Hg at 400 eV": -28.5, "Ru_pv and Hg at 400 eV": -1.1, "Ru_sv_GW and Hg_sv_GW at 900 eV": 3.0}}, {"distance_Å": 1.6, "all_electrons_eV": 20.63, "VASP_eV": {"Ru and Hg at 400 eV": 16.2, "Ru_pv and Hg at 400 eV": 20.92, "Ru_sv_GW and Hg_sv_GW at 900 eV": 20.98}, "error_in_%": {"Ru and Hg at 400 eV": -21.4, "Ru_pv and Hg at 400 eV": 1.4, "Ru_sv_GW and Hg_sv_GW at 900 eV": 1.7}}, {"distance_Å": 1.8, "all_electrons_eV": 8.018, "VASP_eV": {"Ru and Hg at 400 eV": 7.323, "Ru_pv and Hg at 400 eV": 8.514, "Ru_sv_GW and Hg_sv_GW at 900 eV": 8.113}, "error_in_%": {"Ru and Hg at 400 eV": -8.7, "Ru_pv and Hg at 400 eV": 6.2, "Ru_sv_GW and Hg_sv_GW at 900 eV": 1.2}}, {"distance_Å": 2.0, "all_electrons_eV": 2.377, "VASP_eV": {"Ru and Hg at 400 eV": 2.453, "Ru_pv and Hg at 400 eV": 2.685, "Ru_sv_GW and Hg_sv_GW at 900 eV": 2.418}}, {"distance_Å": 2.2, "all_electrons_eV": 0.033, "VASP_eV": {"Ru and Hg at 400 eV": 0.155, "Ru_pv and Hg at 400 eV": 0.185, "Ru_sv_GW and Hg_sv_GW at 900 eV": 0.061}}, {"distance_Å": 2.4, "all_electrons_eV": -0.79, "VASP_eV": {"Ru and Hg at 400 eV": -0.714, "Ru_pv and Hg at 400 eV": -0.71, "Ru_sv_GW and Hg_sv_GW at 900 eV": -0.764}}]}, "run_times": ["a free atom's levels in PySCF, in r²SCAN and then Hartree–Fock, to choose its frozen core, 2 runs (1 atoms): 8 to 31 s each on 16 vCPUs (AMD EPYC).", "all-electron runs of a free atom in PySCF: a search of its configurations in r²SCAN, and then LDA, PBE0, ωB97M-V, Hartree–Fock, MP2 and CCSD(T), 2 runs (1 atoms): 48 to 133 s each on 16 vCPUs (AMD EPYC, Intel Xeon).", "all-electron runs of the pair at each distance in PySCF: a search of its configurations in r²SCAN, and then LDA, PBE0, ωB97M-V, Hartree–Fock, MP2 and CCSD(T) (2 atoms): 10,464 s on 32 vCPUs (Intel Xeon).", "a search of the pair's configurations, in all-electron Hartree–Fock in PySCF (2 atoms): 5,464 s on 32 vCPUs (Intel Xeon).", "all-electron runs of a free atom in PySCF, from each high-spin filling of its s and d orbitals: r²SCAN, LDA, PBE0, ωB97M-V, Hartree–Fock, MP2 and CCSD(T) (1 atoms): 337 s on 16 vCPUs (Intel Xeon).", "all-electron r²SCAN single points without spin in PySCF, of the pair and its atoms (2 atoms): 351 s on 16 vCPUs (AMD EPYC)."]}